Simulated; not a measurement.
{"formula": "RhPd4Au", "space_group": "C2/m", "property": "magnetic ground state among collinear orders", "method": {"name": "r²SCAN", "program": "dft", "known_error": "On metals with no moment on V to Ni or in an f shell in our tests, it told rightly whether a magnet has a net moment or is an antiferromagnet in 4 of 7, gave moments to 7 of 18 that have no magnetic order, and made weak magnets' moments several times too large. Its competing phases and elements may have used any of our builds. Put on one zero, their energies agreed within 0.13 meV per atom in nine of ten, but about one magnetic run in fifty ended in another state."}, "notes": ["The moments are spins alone, and a site's is that within a sphere whose radius is about 0.4 of its atom's shortest bond.", "A label such as Pd1 counts that element's sites, in the structure's order.", "The values with spin–orbit coupling rest on a further run, with no atom moved and the spins started along c. All the others leave it out.", "The magnetic orders were compared without spin–orbit coupling, which is strong on Rh, and can change which is lowest.", "r²SCAN can give a metal moments that are too large, or that the real one lacks, and can choose the wrong order."], "caution": "Some of these results are doubtful; see the notes after them.", "structure": {"cell": {"a": 9.649, "b": 5.565, "c": 6.81, "beta": 90.16}, "sites": [["Rh", "4i", 0.0806, 0, 0.6628], ["Pd", "4g", 0, 0.2442, 0], ["Pd", "4i", 0.2484, 0, 0.9937], ["Pd", "8j", 0.167, 0.248, 0.3336], ["Au", "4i", 0.416, 0, 0.329]], "relaxed_in": "r²SCAN", "starting_structure": "a calculated one from the Alexandria database"}, "values": {"magnetic_order": "ferromagnetic", "kind_of_order_is_decided_in_this_method": true, "net_moment_μB_per_formula_unit": 2.7, "magnetisation_T": 0.34, "site_moments_μB": {"Rh": 1.24, "Pd1": 0.39, "Pd2": 0.35, "Pd3": 0.37, "Au": 0.08}, "spin_polarisation_at_fermi_level_percent": -63, "with_spin_orbit": {"sizes_of_spin_moments_μB": {"Rh": 1.23, "Pd": 0.37}, "net_spin_moment_μB_per_formula_unit": 2.69}, "without_it_on_the_same_k_points": {"sizes_of_spin_moments_μB": {"Rh": 1.27, "Pd": 0.39}, "net_spin_moment_μB_per_formula_unit": 2.81}, "list_of_orders": [{"order": "parallel spins", "energy_meV_per_magnetic_atom": 0}, {"order": "spins opposed in none of the Rh–Rh pairs at 2.71 Å, all at 4.84 Å and none at 4.85 Å (1.0 μB on Rh)", "energy_meV_per_magnetic_atom": 54}, {"order": "spins opposed in none of the Rh–Rh pairs at 2.71 Å, half at 4.84 Å and half at 4.85 Å", "energy_meV_per_magnetic_atom": 57}, {"order": "spins opposed in none of the Rh–Rh pairs at 2.71 Å, none at 4.84 Å and all at 4.85 Å", "energy_meV_per_magnetic_atom": 60}, {"order": "spins opposed in all of the Rh–Rh pairs at 2.71 Å, all at 4.84 Å and none at 4.85 Å (0.7 μB on Rh)", "energy_meV_per_magnetic_atom": 74}]}, "ground_state": {"method": "r²SCAN", "program": "dft", "energy_above_hull_meV_per_atom": 68}, "notes_on_the_results": {"notes": ["By their coarse meshes of k-points, the list's energies can be several meV off.", "The polarisation is averaged over about 0.1 eV, and is negative since it favours the minority spin.", "This is the lowest state found from 15 collinear starts. The list's distances and energies, per Rh, are from rougher runs with fewer k-points, on the structure relaxed from parallel spins. With the two compared states relaxed and with the full k-points, the best other state lies 53 meV per Rh higher. The list leaves out further states, from +69 up."]}}